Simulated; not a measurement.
{"formula": "CeIr2Si", "space_group": "I4_1/amd", "property": "magnetic moments under pressure", "method": {"name": "r²SCAN, from cells of slightly less and more volume with the shape and atoms relaxed, at 0 K", "program": "dft", "known_error": "In our tests of r²SCAN on three strongly magnetic metals, the net moment's fall with pressure was within 12% of the measured one in two of them, but three times too small in YFe₂, and in 29 crystals whose d ln m/d ln V was 1 or more, another meta-GGA found no magnetic order in half, and typically differed by a factor of two in the rest."}, "notes": ["The values leave out spin–orbit coupling.", "The remaining notes are on the crystal's structure and ground state.", "r²SCAN leaves the 4f electron of trivalent Ce at the Fermi level, which can make an insulator a metal. A partly filled 4f shell has several states in r²SCAN, and a calculation can end in one that is up to 0.1 eV per atom above the lowest.", "r²SCAN can give a metal moments that are too large, or that the real one lacks, and can choose the wrong order."], "caution": "The crystal's structure or ground state is in some doubt; see the notes after the results.", "values": {"log_moment_slope_with_log_volume": 2.2, "hydrostatic_bulk_modulus_GPa": 169}, "structure": {"origin_choice": 2, "cell": {"a": 4.064, "c": 35.598}, "sites": [["Ce", "8e", 0, 0.25, 0.0504], ["Ir", "4a", 0, 0.75, 0.125], ["Ir", "4b", 0, 0.25, 0.375], ["Ir", "8e", 0, 0.25, 0.2274], ["Si", "8e", 0, 0.25, 0.1609]], "relaxed_in": "r²SCAN", "starting_structure": "a measured one from the Crystallography Open Database"}, "ground_state": {"method": "r²SCAN", "program": "dft", "energy_above_hull_meV_per_atom": 0, "magnetic_order": "antiferromagnetic", "kind_of_order_is_decided_in_this_method": false}, "notes_on_the_results": {"notes": ["With 2% less and more volume (steps of 0.02 in ln V), and the shape and atoms relaxed, in the same magnetic order, the pressure changes by +3.54 and −3.24 GPa, which is a bulk modulus of 169 GPa. Each 1% of volume changes a by 0.39% and c by 0.22%.", "The integral of the spin density's size, which is 0.22 μB per atom, changes by −4.65% when squeezed and by +4.14% when stretched, so d ln m/d ln V is 2.20.", "The remaining notes are on the crystal's structure and ground state.", "The magnetic order is undecided, since the lowest states are too close to rank with confidence."]}, "run_times": {"this_property": ["r²SCAN relaxation in a fixed cell, 5 runs (16 atoms, 288 k-points, spin-polarised): from 2.7 min (1 step) to 5.3 min (4 steps) on 16 vCPUs (AMD EPYC), summing to 21 min."]}}